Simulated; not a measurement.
{"formula": "ScAl2Ge", "space_group": "I4/mmm", "property": "plasma frequency and Fermi velocity", "method": {"name": "r²SCAN", "program": "The DFT code and BoltzTraP2 26.3.1", "known_error": "In our tests on 28 metals, its plasma frequencies missed the measured ones by 13% in the median and were mostly too high, most of all in the magnets Fe and FeSn, at 1.7 and 2.6 times the measured."}, "notes": ["BoltzTraP2 interpolated the bands from 264 irreducible k-points. The sums over the Fermi surface are at 300 K, without spin–orbit coupling. The plasma frequency is Drude's, unscreened. All electrons are taken to have one mean free path λ, which isn't calculated. Correlations that make electrons heavier are left out."], "values": {"plasma_frequency_eV": 5.64, "rms_fermi_velocity_1e5_m_per_s": 8.92, "resistivity_times_mean_free_path_1e-16_ohm_m2": 14.3, "lowest_plasma_frequency_eV": 5.43, "highest_plasma_frequency_eV": 5.74, "resistivity_times_mean_free_path_along_best_axis_1e-16_ohm_m2": 14.3, "resistivity_times_mean_free_path_along_worst_axis_1e-16_ohm_m2": 14.4}, "structure": {"cell": {"a": 3.877, "c": 9.22}, "sites": [["Sc", "2a", 0, 0, 0], ["Al", "4d", 0, 0.5, 0.25], ["Ge", "2b", 0, 0, 0.5]], "relaxed_in": "r²SCAN", "starting_structure": "a calculated one from the Alexandria database"}, "ground_state": {"method": "r²SCAN", "program": "dft", "energy_above_hull_meV_per_atom": 44, "magnetic_order": "none"}, "notes_on_the_results": {"notes": ["The plasma frequency is 5.74 eV in the ab plane and 5.43 along c, with a root mean square of 5.64. On their own k-mesh, these sums have 0.27 states per eV and atom at the Fermi level.", "The resistivity times λ is 14.3 × 10⁻¹⁶ Ω m² in the ab plane and 14.4 along c, with a harmonic mean of 14.3."]}, "run_times": {"this_property": ["r²SCAN single point with band energies, 3 runs (4 atoms, 600 k-points): from 7 s (bands at 108 k-points) to 13 s (bands at 320 k-points) on 4 vCPUs (AMD EPYC), summing to 29 s.", "BoltzTraP2, band interpolation and Boltzmann transport, 2 runs (4 atoms, 4 bands): 9 s (264 irreducible k-points) and 10 s (108 irreducible k-points) on 4 vCPUs (Intel Xeon).", "Together these used 3.2 vCPU-minutes."]}}